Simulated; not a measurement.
{"formula": "CrVO3", "space_group": "R3c", "property": "phonon spectrum", "method": {"name": "harmonic phonons by finite displacements in r²SCAN+U", "program": "The DFT code for the forces and phonopy 4.13 for the interpolation, with our own scripts for the force constants and sums", "known_error": "In our tests of r²SCAN on magnetic insulators, mostly with a U, the highest optical frequency at Γ, without any longitudinal shift, was typically 1% from the measured one and at worst 35% (17 crystals), and the entropy, which lacks the spins' part, up to 22% too low (4)."}, "notes": ["The force constants are from frozen waves at 4 distinct wavevectors, on a superlattice that is at least 9 Å across.", "The LO–TO splitting is from Born charges and ε∞ found by perturbation theory with PBEsol+U, on the crystal as relaxed in PBEsol+U, with a U of 2.8 eV on Cr and 2.4 eV on V, so the longitudinal modes and the highest frequency are less sure than the rest.", "The optical frequencies at Γ are without the shift of the longitudinal modes.", "On a superlattice under 10 Å across the displacements may be off by 5% or more, since it has few of the long waves on which they rest.", "The sums over the modes are given whether or not the crystal survives to each temperature, and leave out anharmonicity, thermal expansion and the spins' part.", "An instability between the calculated wavevectors could be missed, as could a weak one to a uniform strain.", "The Debye temperature is that of a Debye spectrum with the same mean frequency, and can lie far from the usual one, which rests on the sound waves.", "The dispersion's lines are in the reciprocal axes of the conventional cell, and run from Γ up to the wave that doubles the primitive cell. A point with * is interpolated, which is least sure for the lowest branches, and can make a real mode imaginary. At ζ = 0 the longitudinal modes have their shift for that direction. On a superlattice under 10 Å across, a low mode with * can be off by half or more, as one was in our test of HfVGe.", "Wavevectors q are in the reciprocal axes of the conventional cell.", "The remaining notes are on the crystal's structure and ground state.", "In our tests on oxides, the gap in r²SCAN with a U missed measured ones by 0.5 eV on average, and was about as often too wide as too narrow.", "r²SCAN+U can choose the wrong magnetic order, or give one to a crystal that really has none."], "caution": "The crystal's structure or ground state is in some doubt; see the notes after the results.", "values": {"has_imaginary_modes": false, "highest_frequency_cm-1": 689, "optical_frequencies_at_gamma_cm-1": [237, 270, 270, 289, 298, 298, 320, 320, 351, 351, 365, 379, 379, 414, 430, 448, 448, 503, 503, 515, 532, 580, 580, 589, 589, 619, 670], "highest_longitudinal_frequency_at_gamma_cm-1": 676, "frequencies_at_zone_boundary_cm-1": {"q = (0, 1/2, 1)": [145, 180, 206, 211, 232, 237, 247, 248, 276, 298, 340, 351, 361, 379, 392, 411, 419, 421, 425, 496, 506, 523, 532, 547, 553, 561, 614, 637, 651, 668], "q = (1/2, 0, 1/2)": [167, 167, 184, 184, 226, 226, 294, 294, 322, 322, 334, 334, 362, 362, 375, 375, 419, 419, 451, 451, 500, 500, 542, 542, 566, 566, 633, 633, 673, 673], "q = (0, 0, 3/2)": [167, 167, 167, 167, 233, 233, 298, 298, 315, 315, 315, 315, 376, 376, 376, 376, 404, 404, 474, 474, 474, 474, 585, 585, 587, 587, 587, 587, 688, 688]}, "dispersion_cm-1": {"(ζ, 0, 0)": {"ζ = 0": [0, 0, 0, 237, 270, 275, 289, 298, 300, 320, 321, 351, 356, 365, 379, 380, 414, 430, 448, 456, 503, 515, 532, 570, 580, 589, 589, 619, 670, 676], "ζ = 3/4*": [137, 142, 203, 221, 227, 229, 254, 288, 305, 312, 331, 344, 362, 370, 375, 386, 410, 422, 462, 463, 486, 509, 546, 565, 567, 579, 608, 623, 674, 679], "ζ = 3/2": [145, 180, 206, 211, 232, 237, 247, 248, 276, 298, 340, 351, 361, 379, 392, 411, 419, 421, 425, 496, 506, 523, 532, 547, 553, 561, 614, 637, 651, 668]}, "(ζ, ζ, 0)": {"ζ = 0": [0, 0, 0, 237, 270, 275, 289, 298, 300, 320, 321, 351, 356, 365, 379, 380, 414, 430, 448, 456, 503, 515, 532, 570, 580, 589, 589, 619, 670, 676], "ζ = 1/3*": [169, 180, 189, 197, 208, 231, 256, 277, 313, 324, 343, 347, 350, 371, 375, 391, 418, 423, 453, 469, 504, 513, 533, 537, 555, 560, 633, 635, 661, 668], "ζ = 1/2": [145, 180, 206, 211, 232, 237, 247, 248, 276, 298, 340, 351, 361, 379, 392, 411, 419, 421, 425, 496, 506, 523, 532, 547, 553, 561, 614, 637, 651, 668]}, "(0, 0, ζ)": {"ζ = 0": [0, 0, 0, 237, 270, 270, 295, 298, 298, 320, 320, 351, 351, 379, 379, 395, 414, 430, 448, 448, 503, 503, 532, 580, 580, 589, 589, 619, 670, 670], "ζ = 3/4*": [88, 88, 150, 237, 238, 238, 283, 290, 290, 339, 339, 354, 354, 368, 381, 381, 393, 429, 454, 454, 495, 495, 551, 582, 582, 590, 590, 608, 678, 682], "ζ = 3/2": [167, 167, 167, 167, 233, 233, 298, 298, 315, 315, 315, 315, 376, 376, 376, 376, 404, 404, 474, 474, 474, 474, 585, 585, 587, 587, 587, 587, 688, 688]}}, "density_of_states": {"bin_width_cm-1": 40, "percent_of_modes": [0, 0, 1, 3, 5, 9, 6, 7, 10, 11, 7, 6, 6, 8, 7, 6, 7, 0]}, "mean_frequency_cm-1": 402, "mean_frequency_by_element_cm-1": {"Cr": 309, "V": 291, "O": 470}, "debye_temperature_of_the_mean_frequency_K": 771, "widest_gap_cm-1": 0, "zero_point_energy_meV_per_atom": 74.8, "vibrational_free_energy_meV_per_atom": {"50 K": 75, "100 K": 74, "200 K": 69, "298 K": 58, "600 K": -12, "1000 K": -160}, "vibrational_entropy_J_per_K_mol_atoms": {"50 K": 0.3, "100 K": 2.0, "200 K": 8.1, "298 K": 14.5, "600 K": 29.1, "1000 K": 41.2}, "isochoric_heat_capacity_J_per_K_mol_atoms": {"50 K": 0.9, "100 K": 4.9, "200 K": 13.4, "298 K": 18.2, "600 K": 22.9, "1000 K": 24.2}, "isochoric_specific_heat_at_298_K_J_per_g_K": 0.602, "mean_on_site_force_constant_N_per_m": {"Cr": 337, "V": 293, "O": 226}, "rms_displacement_along_one_axis_at_298_K_Å": {"Cr": 0.054, "V": 0.056, "O": 0.065}, "rms_displacement_along_one_axis_at_0_K_Å": {"Cr": 0.035, "V": 0.037, "O": 0.051}, "rms_displacement_by_axis_at_298_K_Å": {"Cr": {"c": 0.055, "perpendicular to c": 0.053}, "V": {"c": 0.057, "perpendicular to c": 0.055}, "O": {"c": 0.069, "perpendicular to c": 0.064}}}, "structure": {"cell": {"a": 4.991, "c": 13.795}, "sites": [["Cr", "6a", 0, 0, 0], ["V", "6a", 0, 0, 0.1975], ["O", "18b", 0.0052, 0.3093, 0.0968]], "relaxed_in": "r²SCAN+U (U = 1 eV on Cr and 1 eV on V)", "starting_structure": "a calculated one from the Materials Project"}, "ground_state": {"method": "r²SCAN+U", "program": "dft", "energy_above_hull_meV_per_atom": 8, "magnetic_order": "antiferromagnetic", "kind_of_order_is_decided_in_this_method": false}, "notes_on_the_results": {"notes": ["The zone's boundary is listed only where a wave doubles the cell. The softest mode there has 42% of its kinetic energy on V, 32% on Cr and 26% on O. V moves furthest.", "The spectrum has no gap wider than 6 cm⁻¹.", "The forces are those of its calculated antiferromagnetic order at 0 K.", "The remaining notes are on the crystal's structure and ground state.", "The magnetic order is undecided, since the runs disagree on how the lowest states rank.", "In rougher runs, whose k-points may differ, another magnetic order lies only 1.3 meV per Cr or V atom below the one that is given, and has a gap in r²SCAN+U that is about 0.7 eV narrower."]}, "run_times": {"this_property": ["r²SCAN+U single point (10 atoms, 400 k-points, spin-polarised): 42 s on 4 vCPUs (AMD EPYC).", "r²SCAN+U single point, 45 runs (spin-polarised): from 27 s (10 atoms, 400 k-points) to 71 s (20 atoms, 200 k-points) on 16 vCPUs (AMD EPYC), summing to 40 min.", "PBEsol+U single point, 5 runs (10 atoms, spin-polarised): from 4 s (108 k-points) to 18 s (432 k-points) on 4 vCPUs, summing to 43 s.", "PBEsol+U search for the lowest filling of the orbitals, 2 runs (10 atoms, 3×3×3 k-mesh, spin-polarised, light settings): 4 to 20 s each on 4 vCPUs.", "PBEsol+U relaxation (10 atoms, 108 k-points, spin-polarised, 6 steps): 10 s on 4 vCPUs (AMD EPYC 9R45).", "PBEsol+U single point with band energies, 4 runs (10 atoms, 432 k-points, spin-polarised): from 16 s (bands at 114 k-points) to 50 s (bands at 142 k-points) on 4 vCPUs, summing to 2.2 min.", "PBEsol+U DFPT permittivity and Born charges with their ground state (10 atoms, 196 k-points, 256-point k-mesh for the field's response in a reduced basis, 840-point k-mesh for the sum of the electric susceptibility, spin-polarised): 1.8 min on one H100 GPU.", "phonopy, phonon spectrum and thermal properties from given force constants (10 atoms): 3 s on 4 vCPUs (AMD EPYC).", "phonopy, phonon density of states from given force constants (10 atoms): 2 s on 4 vCPUs (AMD EPYC).", "phonopy, phonon dispersion from given force constants (10 atoms): 1 s on 4 vCPUs (AMD EPYC).", "Together these used 11 vCPU-hours and 1.8 min of an H100."]}}